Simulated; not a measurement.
{"formula": "Mg2ZnO3", "space_group": "P-3m1", "property": "point defect", "of": {"defect": "interstitial Mg"}, "method": {"name": "HSE06 supercell at one k-point, with the atoms held where r²SCAN left them after a search in PBEsol, and corrected for its size", "program": "VASP 6.6.1, with our DFT code for the band gap and the permittivities, and pydefect 0.10.1 for the correction", "known_error": "This sort of defect wasn't checked systematically, but donors' levels deeper than 0.1 eV were 0.3 eV from measured ones on average, and anion vacancies' 0.5 eV."}, "notes": ["Charges from +2 to 0 were calculated, in a supercell of 96 atoms whose images lie 10.4 Å apart. There, at one mean-value k-point, away from Γ, VASP relaxed seven defect structures with PBEsol, and then, with r²SCAN, the best at each charge that the defect held. A relaxation stops, often at its first step in the second functional, once it is predicted to gain under 4 meV more in the first or 8 meV in the second, and that gain is counted. One that runs out of steps may have up to 50 meV left. The size correction (after Kumagai and Oba) uses a static permittivity of 12.3 to 14.2 by axis.", "Only its likeliest places were calculated, so a lower one may have been missed. Only the nearest neighbours are listed, so longer bonds may be left out.", "The remaining notes are on the crystal's structure and ground state.", "The gap in r²SCAN is typically 20 to 30% too narrow, by our tests."], "caution": "Some of these results are doubtful; see the notes after them.", "values": {"host_band_gap_eV": 4.97, "stable_charges": [2, 1, 0], "further_charges_may_be_stable": true, "transition_levels": [{"charges": "+2/+1", "above_valence_band_eV": null, "below_conduction_band_eV": null}, {"charges": "+1/0", "above_valence_band_eV": null, "below_conduction_band_eV": null}]}, "structure": {"cell": {"a": 2.991, "c": 7.307}, "sites": [["Mg", "2d", "1/3", "2/3", 0.3341], ["Zn", "1a", 0, 0, 0], ["O", "1b", 0, 0, 0.5], ["O", "2d", "1/3", "2/3", 0.8283]], "relaxed_in": "r²SCAN", "starting_structure": "a calculated one from the Materials Project"}, "ground_state": {"method": "r²SCAN", "program": "our DFT code", "energy_above_hull_meV_per_atom": 34, "magnetic_order": "none"}, "notes_on_the_results": {"notes": ["VASP then ran HSE06 on three of the defect's structures and on the perfect cell, with the atoms held. Those are the states that were stable in r²SCAN or might become so, and the hybrid hasn't tested any other charge. The valence-band top is the perfect cell's highest level, moved by r²SCAN's step from its k-point to the true top, and the gap of 5.0 eV is HSE06's by our DFT code.", "A carrier is widely spread in the hybrid. In so small a cell its exchange with itself and the size correction then make its level too deep, so that isn't settled.", "As the Fermi level rises through the gap, the defect's charge goes from +2 to +1, then 0. (+2/+1) isn't settled, and came out 4.69 eV above the valence-band top and 0.28 eV below the conduction-band bottom. (+1/0) isn't settled: at a charge of 0, a further electron may well be held like the one before it, but this method can't show by how much. It isn't known whether the defect can turn negative.", "Counting from the valence-band top, the study from r²SCAN's energies, in the same gap, has (+2/+1) at 4.82 eV; (+1/0) not settled.", "At a charge of +2, it has 4 O at 1.82 to 1.92 Å. At a charge of +1, with one unpaired electron, it has 4 O at 1.83 to 1.96 Å.", "At a charge of +1 a carrier has a wide orbital, which in so small a cell gains up to 0.14 eV too much by exchange with itself, so it may be bound that much less.", "Not every starting structure settled in the search for a distortion that traps an electron at a charge of +2, so a lower state at a charge of +1 may have been missed.", "These further numbers aren't settled. By HSE06's own states, at +2, +1 and 0, (+1/0) lies 0.03 eV inside the conduction band. The energy of so spread an electron depends on the cell. At its one k-point, the perfect crystal's lowest empty level lies 0.68 eV above the conduction-band bottom, and the electron gains up to 0.14 eV by exchange with itself.", "HSE06 often makes so wide a gap too narrow, by a few tenths of an eV or, in the widest, by over 2 eV, so levels may lie further from one edge or both than is given, and one just inside the true gap may be missed.", "The remaining notes are on the crystal's structure and ground state.", "Learned potentials relaxed some other structures of this formula and put them higher, and DFT didn't calculate them, so one may still be lower."]}, "run_times": {"this_property": ["Our DFT code, r²SCAN single point (6 atoms, 243 k-points): 3 s on 4 vCPUs (AMD EPYC 9R45).", "Our DFT code, HSE06 single point with band energies (6 atoms, 147 k-points, bands at 3 k-points): 15 s on 16 vCPUs (AMD EPYC).", "Our DFT code, r²SCAN single point with band energies (6 atoms, 400 k-points, bands at 4 k-points): 3 s on 4 vCPUs (AMD EPYC 9R45).", "Our DFT code, r²SCAN DFPT Γ-point phonons, permittivity and Born charges with their ground state (6 atoms, 243 k-points, further k-points of its own for the field's response): 12 s on 4 vCPUs (AMD EPYC 9R45).", "pydefect, finite-size charge corrections, 13 runs: 2 to 6 s each on 4 vCPUs, summing to 37 s.", "Its runs, timed or not, include those on the perfect crystal, and the semilocal search for the defect's structures."]}}